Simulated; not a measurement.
{"material": "an amorphous solid of 80.0% TeO₂, 10.0% Li₂O, 10.0% Nb₂O₅ by moles", "nominal_atomic_percent": {"Li": 5.88, "Nb": 5.88, "O": 64.71, "Te": 23.53}, "how_its_cells_were_made": "The learned potential PET-MAD-S 1.6 cooled 6 melts of about 102 atoms (starting temperature 3500 to 3700 K) at 96 to 100 K/ps, with its pressure corrected to DFT's, to 45% of their starting temperature, and then to 300 K in a few ps. VASP, in r²SCAN+rVV10 without spin, then relaxed each glass's atoms and volume at 0 K. Springs kept the hot anions from pairing. So fast a quench leaves more disorder than a real glass has, and the composition may really crystallise or unmix.", "cells": 6, "density": {"method": "The volume that VASP's r²SCAN+rVV10 gave after the learned potential's quench.", "known_error": "It was 4% from the measured density (root mean square) in 45 oxide glasses and dense films.", "g_per_cm3": 5.05}, "thermal_conductivity": {"method": "Calculated by the harmonic theory of Allen and Feldman, in r²SCAN+rVV10 without spin, by our plane-wave PAW DFT code. That relaxed each cell's atoms again at its volume, to 0.003 eV/Å, and found its force constants by perturbation theory, at 500 eV and Γ. They were interpolated to 4×4×4 wavevectors, with the long-ranged forces of the Born charges. A mode's diffusivity sums its couplings to the others by the heat flux, and we gave that sum's delta function a Gaussian's standard deviation of 0.93 to 0.98 meV, which is four spacings of the lower half of the modes. The modes have Bose–Einstein statistics, and the structure is frozen at every temperature. Anharmonicity, the long free paths of sound waves, any electrons' heat and a film's interfaces are left out.", "known_error": "It usually reads low, and it failed its check on films. For about 55 bulk oxide glasses at room temperature, it gave a median 0.8 of the measured value, and 0.65 to 1.1 for eight in ten. About a quarter of those were measured as diffusivities, which we multiplied by our own heat capacities. For 19 oxide and nitride films the median was 0.8 too, but that range was 0.5 to 1.6, and it predicted the changes between one laboratory's films no better than assuming none. In–Zn and In–Ga–Zn oxides read 0.45 to 0.75, and no oxide of Hf or Zr could be checked. Other temperatures are nearly unchecked, and the cold values can be much lower still, as Si₃N₄'s was at 100 K.", "numerical_tests": "In tests on three to fourteen oxide cells each, other k-points, a higher cutoff or HSE06 moved the value at 300 K by under 2%. Twice the atoms moved Al₂O₃'s by 2%, and SiO₂'s by −1 ± 8%. VASP's force constants, with our own sum, agreed within 3% in two cells.", "cautions": ["Some of these results are doubtful; see the notes after them."], "at_300_k_w_per_m_k": 0.535, "its_standard_error_over_the_cells": 0.01, "by_cell_at_300_k_w_per_m_k": {"1": 0.557, "2": 0.575, "3": 0.506, "4": 0.506, "5": 0.531, "6": 0.537}, "thermal_diffusivity_at_300_k_mm2_per_s": 0.255, "by_temperature_w_per_m_k": {"100 K": 0.299, "150 K": 0.39, "200 K": 0.455, "250 K": 0.502, "300 K": 0.535, "400 K": 0.579, "500 K": 0.603, "600 K": 0.618}, "notes_on_the_results": {"cautions": ["In cells 1 and 4, some interpolated modes away from Γ are imaginary, and are left out."]}}, "minimum_thermal_conductivity": {"method": "Cahill and Pohl's formula, for comparison, with the speeds of sound from Voigt's averages of VASP's r²SCAN+rVV10 elastic constants. For those a learned potential proposed how the ions follow a strain.", "known_error": "For about 75 oxides and nitrides, the value at 300 K was a median 1.0 times the measured one, and 0.7 to 1.6 for eight in ten. Such cells' Young's moduli average about a fifth under the measured ones, so the speeds are probably a tenth low.", "longitudinal_and_transverse_speeds_km_per_s": [3.34, 1.94], "at_300_k_w_per_m_k": 0.62, "at_high_temperature_w_per_m_k": 0.65}, "thermodynamics": {"method": "Our harmonic sums over the same r²SCAN+rVV10 modes of our DFT code, at constant volume.", "known_error": "They weren't checked against measurements. They leave out anharmonicity, expansion, the glass transition and the configurational entropy.", "heat_capacity_j_per_g_k": {"100 K": 0.196, "150 K": 0.277, "200 K": 0.338, "250 K": 0.383, "300 K": 0.417, "400 K": 0.46, "500 K": 0.484, "600 K": 0.499}, "vibrational_entropy_at_300_k_j_per_k_and_mole_of_atoms": 22.8, "zero_point_energy_mev_per_atom": 64.3}, "vibrations": {"method": "Our sums over the same harmonic r²SCAN+rVV10 modes and Allen–Feldman diffusivities of our DFT code, with the cells pooled. A participation ratio is 1 where all atoms share a mode's energy equally.", "known_error": "They weren't checked against measurements. In four cells of various glasses, VASP's wavenumbers agreed within about 5 cm⁻¹ (root mean square). So small a cell describes the lowest band poorly, and overstates a localised mode's participation ratio.", "columns": ["per cent of the modes", "their mean diffusivity in mm²/s", "per cent of the conductivity at 300 K", "their mean participation ratio at Γ", "per cent of the infrared intensity at Γ, by the Born charges of every cell"], "by_wavenumber_per_cm": {"0 to 50": [4.3, 0.539, 11.8, 0.26, 0.6], "50 to 100": [10.2, 0.349, 17.9, 0.28, 1.7], "100 to 150": [9.5, 0.258, 12.1, 0.35, 2.8], "150 to 200": [9.5, 0.232, 10.6, 0.39, 4.7], "200 to 250": [8.7, 0.242, 9.7, 0.38, 6.2], "250 to 300": [8.3, 0.234, 8.5, 0.35, 7.7], "300 to 350": [7.6, 0.232, 7.3, 0.33, 8.7], "350 to 400": [6.5, 0.199, 5.1, 0.27, 7.8], "400 to 450": [5.5, 0.179, 3.6, 0.22, 6.3], "450 to 500": [5.1, 0.135, 2.3, 0.14, 5.7], "500 to 550": [3.5, 0.123, 1.3, 0.12, 6.1], "550 to 600": [3.5, 0.182, 1.8, 0.16, 12.0], "600 to 650": [4.0, 0.241, 2.4, 0.17, 11.1], "650 to 700": [3.5, 0.274, 2.2, 0.2, 8.4], "700 to 750": [3.1, 0.264, 1.6, 0.18, 4.1], "750 to 800": [3.5, 0.196, 1.2, 0.14, 2.9], "800 to 850": [2.1, 0.132, 0.4, 0.1, 1.7], "850 to 900": [1.4, 0.055, 0.1, 0.05, 1.0], "900 to 950": [0.4, 0.034, 0.0, 0.03, 0.6], "950 to 1000": [0.1, 0.009, 0.0, 0.01, 0.1]}}, "dielectric_response": {"method": "Perturbation theory in r²SCAN+rVV10 by our DFT code, on a shifted 2×2×2 mesh, with the ions' part from the harmonic modes at Γ. One soft mode can dominate that part in a cell, so these are medians over every cell.", "known_error": "These weren't themselves checked against measurements. In 356 oxide cells both constants were a median 2% above those of a method in VASP, whose static constant erred by about 25% against measured oxides. That one was 1.6 to 1.8 times too high for five of nine films with much La or Zr, and only 0.4 to 0.6 of the four highest measured constants, those of Nb₂O₅, SrTa₂O₆, LaLuO₃ and a bismuth borate.", "electronic_dielectric_constant": 4.35, "static_dielectric_constant": 24.8, "mean_born_charges_e": {"Li": 1.17, "Nb": 5.94, "O": -2.19, "Te": 4.24}}, "run_times": ["r²SCAN+rVV10 relaxation, perturbation theory with a field and Allen–Feldman sums in our DFT code, 6 runs (102 atoms): 671 to 785 s each on 16 vCPUs (AMD EPYC)."]}